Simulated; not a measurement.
{"property": "hyperfine couplings of a paramagnetic defect, as ESR and ENDOR would see them", "host": "zinc-blende InP", "formula": "InP", "defect": "C on a site of P next to Mg on a site of In", "symbol": "C_P–Mg_In", "charge": -1, "spin_S": "1/2", "method": "Every coupling is calculated by DFT, and not measured, in the plane-wave PAW program VASP 6.6.1 (a patched build), with the tensors as in Szász, Hornos, Marsman and Gali (Phys. Rev. B 88, 075202). Each is under its method's name: the screened hybrid HSE06; DD-PBE0, an unscreened hybrid with a share of 1/ε∞ = 0.103 of exact exchange (with ε∞ from r²SCAN in our DFT code); the meta-GGA r²SCAN; or the GGA PBEsol. With less exact exchange a trapped carrier tends to spread further. The cell has 216 sites, on r²SCAN's lattice from our DFT code, with one mean-value k-point, a cutoff of 405 eV and the PAW files C, In, Mg_pv and P_GW. The starting structure and the spin came from an earlier search over sites, shapes and spins, in r²SCAN and HSE06 in our DFT code. HSE06 relaxed it at that spin, aiming at forces under 0.05 eV/Å. Each method was then made self-consistent at that one structure and spin, from HSE06's orbitals. To show the one k-point's error, which is probably smaller in the hybrids, PBEsol was also run on a 2×2×2 Monkhorst–Pack mesh. The contact term includes VASP's perturbative term for the core's polarisation at C, which VASP finds with a GGA's potential in every method. It leaves out the frozen core's polarisation at In, Mg and P. No quadrupole coupling is given for In, as the field gradient there depends too much on the PAW file or on spin–orbit coupling. The calculation is scalar-relativistic, with no spin–orbit coupling, and so has no g shift and no orbital term. It has no vibrations either. Nuclear spins, moments and abundances are from EasySpin's table, after Stone (IAEA INDC(NDS)-0658 and 0650).", "lab_check": "For nuclei other than transition-metal guests' own, the method passed its check against 73 measured couplings of 45 centres: HSE06's median error in a coupling's size was 7%, with 65 within 30%. DD-PBE0's was 7%, r²SCAN's 10% and PBEsol's 19%. HSE06's median error in 16 measured quadrupole couplings' sizes was 8%, and 58 of 71 centres had the point group of their source's model. Signs weren't checked, and many of the measured values were read from abstracts or from others' tables. Another 8 measured centres have no finished calculation.", "known_error": "In tests in HSE06 on a few centres, the largest coupling of the atom with the most spin changed by up to 7% in a cell twice as large (5 centres, in SiC, AlN, Si₃N₄ and HfO₂), by up to 3% with a higher cutoff and finer grids (9 centres), and by under 1% when relaxed further (10). In the first two of those tests, weaker couplings changed by up to 11% and 6%. All of those were at the Γ point. For five more centres in smaller cells of InGaZnO₄, In₂O₃ and ZnO, three of them at a mean-value point, the higher cutoff and finer grids changed none by over 4%. In narrower gaps the spin reaches further, and the errors are larger: for Se⁺ in Si, in PBEsol, 512 sites on a mesh changed the nearest Si's coupling by about 20%, and a weaker one by over a factor of two. Each PAW file was tested on a few small radicals or free ions, against all-electron X2C in PySCF in the same functional, with the coupling's operator by our own code. Each isotope below has VASP's error in a for the worst test with s-like spin, and for the worst with pure p or d spin, whose a comes from polarisation alone, where there was such a test. Those errors are percentages of the all-electron HSE06 value, and a positive one lies on the side away from zero. With p or d spin, much of r²SCAN's and PBEsol's difference from HSE06 in a is this error in the core's treatment, so b and the atoms' spins compare the functionals more fairly. The field gradients weren't tested in that way. Quadrupole couplings of B, Zn, Ga, Ge and In may be somewhat off. Searching 61 defects again, with three times the random moves, found a lower state at 7 of their 183 stable charges (4%).", "definitions": "Couplings are for H = S·A·I, with the state's whole spin S, and include the sign of the isotope's magnetic moment. The isotropic part a is the contact term. The axial part b is half of the dipolar principal value of largest size, so an axial tensor has a + 2b along its axis and a − b across it. At g = 2, 28.0 MHz splits a line by 1 mT. Vzz is the electric field gradient's principal value of largest size, and η is |Vxx − Vyy|/|Vzz|. In the methods other than HSE06, b and Vzz are from the principal values whose axes lie nearest to HSE06's. An atom's spin is the net spin, in electrons, of all the space that is nearer to it than to any other atom, so a vacancy's is shared among its neighbours. The parts by angular momentum are those within its PAW sphere, which misses much of a diffuse orbital and can take in some of a neighbour's. Places are in Å from the defect's middle. They and the axes are in the Cartesian frame of the primitive cell below. A small v is a vacancy.", "structure_in_HSE06": {"in_words": "One C lies on a 4-fold site of P, with 3 In at 2.25 Å and 1 Mg at 2.38 Å. One Mg lies 0.34 Å from a 4-fold site of In, with 1 C at 2.38 Å and 3 P at 2.56 Å. Those two atoms are 2.38 Å apart.", "atoms_as_element_x_y_z_spin": ["C -0.69 -0.69 0.69 0.68", "Mg 0.69 0.69 -0.69 0.07", "In 0.75 -1.91 1.91 -0.01", "In -1.90 -1.91 -0.75 -0.01", "In -1.90 0.75 1.91 -0.01", "P -0.57 2.27 -2.27 0.02", "P 2.26 2.26 0.57 0.02", "P 2.26 -0.57 -2.26 0.02"]}, "spin_on_all_atoms_by_element": {"HSE06": {"C": 0.68, "In": 0.0, "Mg": 0.07, "P": 0.26}, "DD-PBE0": {"C": 0.58, "In": 0.01, "Mg": 0.06, "P": 0.36}, "r²SCAN": {"C": 0.63, "In": -0.01, "Mg": 0.06, "P": 0.31}, "PBEsol": {"C": 0.41, "In": 0.03, "Mg": 0.04, "P": 0.52}, "PBEsol on the mesh": {"C": 0.43, "In": 0.04, "Mg": 0.05, "P": 0.48}}, "isotopes": {"¹³C": {"I": "1/2", "γ/2π_MHz/T": 10.708, "natural_abundance_percent": 1.07, "tests_on_radicals": {"with s-like spin": {"all_electron_a_in_HSE06_MHz": 288, "VASP's_error_percent": {"HSE06": 1, "r²SCAN": 9, "PBEsol": 5}}, "with pure p spin": {"all_electron_a_in_HSE06_MHz": 83.2, "VASP's_error_percent": {"HSE06": 5, "r²SCAN": 40, "PBEsol": 19}}, "VASP's_error_in_b_in_HSE06_percent": 3}}, "²⁵Mg": {"I": "5/2", "γ/2π_MHz/T": -2.608, "Q_barn": 0.199, "natural_abundance_percent": 10.0, "tests_on_radicals": {"with s-like spin": {"all_electron_a_in_HSE06_MHz": -177, "VASP's_error_percent": {"HSE06": 0, "r²SCAN": -6, "PBEsol": 0}}, "VASP's_error_in_b_in_HSE06_percent": 1}}, "¹¹⁵In": {"I": "9/2", "γ/2π_MHz/T": 9.386, "Q_barn": 0.77, "natural_abundance_percent": 95.71, "tests_on_radicals": {"with s-like spin": {"all_electron_a_in_HSE06_MHz": 3007, "VASP's_error_percent": {"HSE06": -1, "r²SCAN": 1, "PBEsol": 4}}, "with pure p spin": {"all_electron_a_in_HSE06_MHz": -489, "VASP's_error_percent": {"HSE06": 8, "r²SCAN": 53, "PBEsol": 2}}, "VASP's_error_in_b_in_HSE06_percent": 2}}, "³¹P": {"I": "1/2", "γ/2π_MHz/T": 17.251, "natural_abundance_percent": 100.0, "tests_on_radicals": {"with s-like spin": {"all_electron_a_in_HSE06_MHz": 1159, "VASP's_error_percent": {"HSE06": 2, "r²SCAN": -4, "PBEsol": 3}}, "with pure p spin": {"all_electron_a_in_HSE06_MHz": 131, "VASP's_error_percent": {"HSE06": 14, "r²SCAN": -21, "PBEsol": 31}}, "VASP's_error_in_b_in_HSE06_percent": -1}}}, "about_the_shells": "No symmetry was imposed on the runs. The approximate point group has those of the crystal's operations that keep the nearby atoms within 0.07 Å (0.2 Å in a flexible network, if its bonds match), and the main spins and their couplings within 15%, in HSE06 or on a mesh if one was run. Spins and tensors are averaged over it, since the supercell and its k-point often have less symmetry than the defect. Where they split like nuclei by more than that, the group found is too low. A shell is the nuclei of one element that lie about as far from the defect's middle and whose principal values match within about 5% of the largest, by symmetry or by chance. Its values are their mean, and its place, neighbours and axis are those of one of them. Only the defect's own atoms, those with the most spin and the most strongly coupled are given, and none that lies nearly as close to the defect's image in the next cell. The values are for one frozen structure, whose spin can be gathered on fewer atoms than ESR finds. A real centre that hops or tunnels between like distortions shows their average, and one on another of the host's sites may differ.", "approximate_point_group": "C3v", "shells": [{"nucleus": "¹³C", "count": 1, "role": "the defect's own and the one with the most spin in HSE06", "place_Å": "-0.69 -0.69 0.69", "neighbours": "3 In at 2.25 Å and 1 Mg at 2.38 Å", "spin_on_each_atom": {"HSE06": 0.677, "DD-PBE0": 0.577, "r²SCAN": 0.631, "PBEsol": 0.405, "PBEsol on the mesh": 0.432}, "spin_in_its_sphere_in_HSE06": {"s": 0.019, "p": 0.317}, "isotropic_a_MHz": {"HSE06": 58.0, "DD-PBE0": 44.2, "r²SCAN": 114, "PBEsol": 35.9, "PBEsol on the mesh": 37.9}, "core's_part_of_a_in_HSE06_MHz": -65.7, "axial_b_MHz": {"HSE06": 53.6, "DD-PBE0": 46.7, "r²SCAN": 52.2, "PBEsol": 31.6, "PBEsol on the mesh": 33.8}, "principal_values_in_HSE06_MHz": [165, 4.41, 4.41], "axis_of_b_in_HSE06": "-0.58 -0.58 0.58"}, {"nucleus": "²⁵Mg", "count": 1, "role": "the defect's own", "place_Å": "0.69 0.69 -0.69", "from_the_nearest_atom_with_the_most_spin_Å": 2.38, "neighbours": "1 C at 2.38 Å and 3 P at 2.56 Å", "spin_on_each_atom": {"HSE06": 0.07, "DD-PBE0": 0.059, "r²SCAN": 0.064, "PBEsol": 0.042, "PBEsol on the mesh": 0.046}, "spin_in_its_sphere_in_HSE06": {"s": 0.003, "p": 0.013, "d": 0.003}, "isotropic_a_MHz": {"HSE06": -6.55, "DD-PBE0": -4.17, "r²SCAN": -6.11, "PBEsol": -3.55, "PBEsol on the mesh": -4.81}, "axial_b_MHz": {"HSE06": -2.59, "DD-PBE0": -2.24, "r²SCAN": -2.46, "PBEsol": -1.55, "PBEsol on the mesh": -1.67}, "principal_values_in_HSE06_MHz": [-11.7, -3.96, -3.96], "axis_of_b_in_HSE06": "-0.58 -0.58 0.58", "quadrupole_coupling_eQVzz/h_MHz": {"HSE06": 3.27, "r²SCAN": 2.39, "PBEsol": -0.84, "PBEsol on the mesh": -0.33}, "η_in_HSE06": 0.0}, {"nucleus": "¹¹⁵In", "count": 3, "place_Å": "0.75 -1.91 1.91", "from_the_nearest_atom_with_the_most_spin_Å": 2.25, "neighbours": "1 C at 2.25 Å and 3 P at 2.59 to 2.61 Å", "spin_on_each_atom": {"HSE06": -0.006, "DD-PBE0": -0.004, "r²SCAN": -0.007, "PBEsol": -0.001, "PBEsol on the mesh": -0.001}, "spin_in_its_sphere_in_HSE06": {"s": -0.007, "p": -0.007, "d": 0.015}, "isotropic_a_MHz": {"HSE06": -185, "DD-PBE0": -155, "r²SCAN": -159, "PBEsol": -113, "PBEsol on the mesh": -120}, "axial_b_MHz": {"HSE06": -4.49, "DD-PBE0": -3.32, "r²SCAN": -3.48, "PBEsol": -1.7, "PBEsol on the mesh": -1.79}, "principal_values_in_HSE06_MHz": [-194, -185, -176]}, {"nucleus": "³¹P", "count": 3, "place_Å": "-0.58 -3.50 3.50", "from_the_nearest_atom_with_the_most_spin_Å": 3.97, "neighbours": "4 In at 2.55 to 2.61 Å", "spin_on_each_atom": {"HSE06": 0.048, "DD-PBE0": 0.054, "r²SCAN": 0.052, "PBEsol": 0.052, "PBEsol on the mesh": 0.053}, "spin_in_its_sphere_in_HSE06": {"s": 0.002, "p": 0.028}, "isotropic_a_MHz": {"HSE06": 31.7, "DD-PBE0": 25.3, "r²SCAN": 37.1, "PBEsol": 25.5, "PBEsol on the mesh": 28.4}, "axial_b_MHz": {"HSE06": 18.6, "DD-PBE0": 20.6, "r²SCAN": 19.4, "PBEsol": 19.2, "PBEsol on the mesh": 19.6}, "principal_values_in_HSE06_MHz": [68.8, 13.3, 12.9], "axis_of_b_in_HSE06": "-0.37 -0.66 0.66"}, {"nucleus": "³¹P", "count": 3, "place_Å": "2.26 -0.57 -2.26", "from_the_nearest_atom_with_the_most_spin_Å": 4.18, "neighbours": "3 In at 2.53 to 2.55 Å and 1 Mg at 2.56 Å", "spin_on_each_atom": {"HSE06": 0.017, "DD-PBE0": 0.019, "r²SCAN": 0.017, "PBEsol": 0.02, "PBEsol on the mesh": 0.019}, "spin_in_its_sphere_in_HSE06": {"s": 0.001, "p": 0.01}, "isotropic_a_MHz": {"HSE06": 11.6, "DD-PBE0": 8.59, "r²SCAN": 14.3, "PBEsol": 7.91, "PBEsol on the mesh": 9.38}, "axial_b_MHz": {"HSE06": 6.68, "DD-PBE0": 7.56, "r²SCAN": 6.76, "PBEsol": 7.45, "PBEsol on the mesh": 7.13}, "principal_values_in_HSE06_MHz": [24.9, 5.2, 4.61], "axis_of_b_in_HSE06": "-0.71 0.07 0.71"}, {"nucleus": "¹¹⁵In", "count": 3, "place_Å": "-5.00 -2.07 2.07", "from_the_nearest_atom_with_the_most_spin_Å": 4.73, "neighbours": "4 P at 2.55 to 2.56 Å", "spin_on_each_atom": {"HSE06": -0.001, "DD-PBE0": -0.001, "r²SCAN": -0.002, "PBEsol": 0.0, "PBEsol on the mesh": 0.0}, "spin_in_its_sphere_in_HSE06": {"s": -0.001, "p": -0.002, "d": 0.001}, "isotropic_a_MHz": {"HSE06": -19.6, "DD-PBE0": -21.3, "r²SCAN": -22.3, "PBEsol": -19.4, "PBEsol on the mesh": -19.4}, "axial_b_MHz": {"HSE06": -0.39, "DD-PBE0": -0.44, "r²SCAN": -0.59, "PBEsol": -0.53, "PBEsol on the mesh": -0.53}, "principal_values_in_HSE06_MHz": [-20.4, -19.5, -19.0], "axis_of_b_in_HSE06": "0.00 0.71 0.71"}, {"nucleus": "³¹P", "count": 3, "place_Å": "-3.54 -3.54 6.49", "from_the_nearest_atom_with_the_most_spin_Å": 7.06, "neighbours": "4 In at 2.56 Å", "spin_on_each_atom": {"HSE06": 0.006, "DD-PBE0": 0.01, "r²SCAN": 0.009, "PBEsol": 0.015, "PBEsol on the mesh": 0.014}, "spin_in_its_sphere_in_HSE06": {"p": 0.004}, "isotropic_a_MHz": {"HSE06": 4.04, "DD-PBE0": 3.85, "r²SCAN": 5.88, "PBEsol": 5.05, "PBEsol on the mesh": 6.1}, "axial_b_MHz": {"HSE06": 2.63, "DD-PBE0": 4.07, "r²SCAN": 3.39, "PBEsol": 5.68, "PBEsol on the mesh": 5.45}, "principal_values_in_HSE06_MHz": [9.3, 1.43, 1.4], "axis_of_b_in_HSE06": "-0.52 -0.52 0.68"}, {"nucleus": "¹¹⁵In", "count": 3, "place_Å": "-4.99 -4.99 -0.88", "from_the_nearest_atom_with_the_most_spin_Å": 6.28, "neighbours": "4 P at 2.56 to 2.57 Å", "spin_on_each_atom": {"HSE06": 0.004, "DD-PBE0": 0.004, "r²SCAN": 0.004, "PBEsol": 0.004, "PBEsol on the mesh": 0.004}, "spin_in_its_sphere_in_HSE06": {"p": 0.005, "d": 0.001}, "isotropic_a_MHz": {"PBEsol": -7.77, "PBEsol on the mesh": -4.88}, "axial_b_MHz": {"HSE06": 2.92, "DD-PBE0": 2.91, "r²SCAN": 2.77, "PBEsol": 2.42, "PBEsol on the mesh": 2.61}, "principal_values_in_HSE06_MHz": [-8.3, -7.7, 0.76], "axis_of_b_in_HSE06": "0.56 0.56 0.61"}], "agreement_between_methods": {"about": "Each is against HSE06. The overlap is 1 − Σ|s − s′|/Σ(|s| + |s′|) over all atoms, and is 1 where their spins are the same. The counts and the mean are over the shells above that have a principal value of 5 MHz or more in HSE06, and the mean is of the changes' sizes, in the principal value whose axis lies nearest to that of HSE06's largest.", "DD-PBE0": {"overlap_of_the_atoms'_spins": 0.9, "shells_with_the_same_sign_of_a": "8 of 8", "same_strongest_shell": true, "mean_change_in_the_largest_principal_value_percent": 19}, "r²SCAN": {"overlap_of_the_atoms'_spins": 0.95, "shells_with_the_same_sign_of_a": "8 of 8", "same_strongest_shell": false, "mean_change_in_the_largest_principal_value_percent": 21}, "PBEsol": {"overlap_of_the_atoms'_spins": 0.72, "shells_with_the_same_sign_of_a": "8 of 8", "same_strongest_shell": true, "mean_change_in_the_largest_principal_value_percent": 30}}, "host_crystal": {"space_group": "F-43m", "primitive_cell_Å": ["2.9534 -2.9534 0.0000", "-2.9534 0.0000 -2.9533", "2.9534 2.9534 0.0000"], "supercell_matrix": [[-3, -6, -3], [-3, 0, 3], [-3, 0, -3]], "nearest_image_Å": 17.7}, "run_times": ["a rough start in PBEsol or PBEsol+U, an HSE06 relaxation, and the couplings in HSE06 and then in the three other methods, and in PBEsol on a mesh, in VASP (216 atoms): 25,305 s on 32 vCPUs (AMD EPYC)."]}